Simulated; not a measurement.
{"material": "MoTeS on HfSe₂", "family": "stacked monolayers of transition-metal dichalcogenides", "design": {"first": "HfSe2", "second": "MoTeS"}, "what": "The band offsets of one monolayer on another. The barrier for an electron is the second sheet's conduction edge less the first's, and for a hole the first's valence edge less the second's. Where a sheet's two faces are of different elements, the one named last faces the other sheet. A polar sheet's free structure may be given either way up. No sheet's stability was tested. Structures are Cartesian, in Å.", "method": "Each free sheet is relaxed in r²SCAN+rVV10 within its structure type, after a rough relaxation in PBEsol. Its band edges against the vacuum are HSE06's, with r²SCAN's shift by spin–orbit coupling. A slightly strained common cell, relaxed in r²SCAN+rVV10, adds the dipole that joining makes. It stands for a twisted or incommensurate stack, on which the spacing and binding depend. The sheets' mixing of states and screening of each other are left out, as are excitons, and an alloy is one ordered cell. All is in VASP, without spin polarisation.", "check_against_measurements": {"summary": "Five measured barriers for electrons, all between dichalcogenides of Mo, W or Pt, were missed by 0.07 eV on average, and the difference between two that share a sheet by 0.13 eV, against 0.29 for predicting no change. Three are differences of excitons' energies that neglect their binding, so are probably too small (Baranowski 2017, Catanzaro 2023, Zhao 2024), one is converted from a valence offset (Li 2021, with Goryca 2019's gaps), and the only one from tunnelling spectra was missed by 0.26 eV (Zhang 2025). No polar sheet, no sheet of Zr, Hf or Pd, and no gap or binding energy was checked.", "properties": {"barrier for electrons": {"bar": "missed, with only five measured junctions and four independent changes, where it asks for six of each (their error in a change was 0.13 eV, against 0.29 for predicting none)", "least_change_taken_as_resolved": "0.3 eV"}}, "failed": {"barrier for holes": "an error in a change of 1.12 eV, against a bar of 0.35 and 1.07 for predicting no change, mostly through three doubtful measurements among nine"}}, "caution": "Some of these results are doubtful; see the notes after them.", "first": {"name": "HfSe2", "formula": "HfSe2", "structure_type": "octahedra, like CdI₂", "edges_against_the_facing_vacuum_eV": {"r2SCAN": {"valence": -5.887, "conduction": -4.928}, "HSE06": {"valence": -6.115, "conduction": -4.794}, "HSE06_with_spin_orbit_shift": {"valence": -5.924, "conduction": -4.792}}, "edges_in_this_cell's_zone": ["Γ", "M"], "gap_eV": 1.132, "least_direct_gap_eV": 2.052, "vacuum_rise_from_far_to_facing_side_eV": -0.0, "before_relaxing": {"symbols": ["Se", "Hf", "Se"], "cell": [[3.861, 0.0, 0.0], [-1.9305, 3.343724, 0.0], [0.0, 0.0, 17.046895]], "positions": [[-0.0, 2.229149, 7.0], [0.0, 0.0, 8.523448], [1.9305, 1.114575, 10.046895]]}, "relaxed": {"symbols": ["Se", "Hf", "Se"], "cell": [[3.752469, 0.0, 0.0], [-1.876235, 3.249734, 0.0], [0.0, 0.0, 17.114778]], "positions": [[-0.0, 2.166489, 7.0], [-0.0, 0.0, 8.557389], [1.876235, 1.083245, 10.114778]]}}, "second": {"name": "MoTeS", "formula": "MoTeS", "structure_type": "trigonal prisms, like MoS₂", "edges_against_the_facing_vacuum_eV": {"r2SCAN": {"valence": -6.036, "conduction": -4.918}, "HSE06": {"valence": -6.316, "conduction": -4.807}, "HSE06_with_spin_orbit_shift": {"valence": -6.302, "conduction": -4.812}}, "edges_in_this_cell's_zone": ["0.06 Å⁻¹ from Γ", "K"], "gap_eV": 1.49, "least_direct_gap_eV": 1.747, "vacuum_rise_from_far_to_facing_side_eV": 1.564, "before_relaxing": {"symbols": ["S", "Mo", "Te"], "cell": [[3.1571, 0.0, 0.0], [-1.57855, 2.734129, 0.0], [0.0, 0.0, 17.622371]], "positions": [[-0.0, 1.822753, 7.0], [0.0, 0.0, 8.576602], [-0.0, 1.822753, 10.622371]]}, "relaxed": {"symbols": ["S", "Mo", "Te"], "cell": [[3.353592, 0.0, 0.0], [-1.676796, 2.904296, 0.0], [0.0, 0.0, 17.358721]], "positions": [[-0.0, 1.936197, 7.0], [-0.0, 0.0, 8.468787], [-0.0, 1.936197, 10.358721]]}}, "alignment": "type I, with both carriers lowest in HfSe₂", "barriers_from_first_into_second_eV": {"electron": 0.016, "hole": 0.341}, "stack": {"principal_strains": [[0.0161, 0.0161], [-0.0154, -0.0154]], "spacing_A": 3.372, "rigid_binding_meV_per_A2": 15.61, "rise_of_second_sheet_by_the_dipole_eV": 0.036, "before_relaxing": {"symbols": ["Se", "Hf", "Se", "Se", "Hf", "Se", "Se", "Hf", "Se", "S", "Mo", "Te", "S", "Mo", "Te", "S", "Mo", "Te", "S", "Mo", "Te"], "cell": [[6.604143, 0.0, 0.0], [-3.302071, 5.719355, 0.0], [0.0, 0.0, 23.812499]], "positions": [[2.201381, 3.812903, 7.0], [0.0, 3.812903, 8.557389], [1.100691, 1.906451, 10.114778], [2.201381, -0.0, 7.0], [0.0, 0.0, 8.557389], [-2.20138, 3.812903, 10.114778], [-1.100691, 1.906451, 7.0], [3.302072, 1.906452, 8.557389], [4.402762, -1e-06, 10.114778], [0.31, 2.076452, 13.453778], [-1.341036, 3.029677, 14.922565], [0.31, 2.076452, 16.812499], [3.612071, 2.076452, 13.453778], [1.961036, 3.029677, 14.922565], [3.612071, 2.076452, 16.812499], [-1.341036, 4.936129, 13.453778], [0.31, 0.17, 14.922565], [-1.341036, 4.936129, 16.812499], [1.961036, 4.936129, 13.453778], [3.612071, 0.17, 14.922565], [1.961036, 4.936129, 16.812499]]}, "relaxed": {"symbols": ["Se", "Hf", "Se", "Se", "Hf", "Se", "Se", "Hf", "Se", "S", "Mo", "Te", "S", "Mo", "Te", "S", "Mo", "Te", "S", "Mo", "Te"], "cell": [[6.604143, 0.0, 0.0], [-3.302071, 5.719355, 0.0], [0.0, 0.0, 23.837206]], "positions": [[2.201438, 3.814328, 7.000709], [1.9e-05, 3.813814, 8.537513], [1.106445, 1.905181, 10.06138], [2.201271, -0.001301, 7.0], [0.000402, -0.000108, 8.538801], [-2.202766, 3.811687, 10.069129], [5.504013, 1.906861, 7.001132], [3.302288, 1.906398, 8.5348], [1.096818, 5.722454, 10.06657], [0.303973, 2.077372, 13.445016], [-1.343626, 3.031506, 14.923918], [0.309064, 2.076454, 16.837206], [3.611183, 2.074613, 13.432467], [1.960971, 3.027901, 14.924135], [3.611566, 2.076207, 16.836576], [-1.337681, 4.940188, 13.435486], [0.310759, 0.16969, 14.924052], [-1.3412, 4.936426, 16.836636], [1.964546, 4.931739, 13.43943], [3.61413, 0.16996, 14.923445], [1.960889, 4.935724, 16.836856]]}}, "notes_on_the_results": {"warnings": ["One barrier is too near zero for this method to settle the type of alignment."]}, "run_times": ["r²SCAN+rVV10 relaxation of a free sheet in VASP, on 9×9 k-points (3 atoms): 416 s on 16 vCPUs (AMD EPYC).", "r²SCAN and HSE06 bands of a free sheet in VASP, on 12×12 k-points (3 atoms): 106 s on 16 vCPUs (Intel Xeon).", "r²SCAN bands of a free sheet with spin–orbit coupling in VASP, on 24×24 k-points (3 atoms): 241 s on 16 vCPUs (AMD EPYC).", "r²SCAN+rVV10 relaxation of a free sheet in VASP, on 10×10 k-points (3 atoms): 472 s on 16 vCPUs (Intel Xeon).", "r²SCAN and HSE06 bands of a free sheet in VASP, on 18×18 k-points (3 atoms): 262 s on 16 vCPUs (Intel Xeon).", "r²SCAN bands of a free sheet with spin–orbit coupling in VASP, on 36×36 k-points (3 atoms): 470 s on 16 vCPUs (Intel Xeon).", "r²SCAN+rVV10 search for the stack's spacing in VASP, on 4×4 k-points (21 atoms): 716 s on 16 vCPUs (AMD EPYC).", "r²SCAN+rVV10 relaxation of the stack in VASP, on 4×4 k-points (21 atoms): 736 s on 16 vCPUs (Intel Xeon).", "r²SCAN+rVV10 energy and dipole of the stack in VASP, on 4×4 k-points (21 atoms): 220 s on 16 vCPUs (AMD EPYC).", "r²SCAN+rVV10 energy and dipole of the stack's lower sheet in VASP, on 4×4 k-points (9 atoms): 212 s on 16 vCPUs (AMD EPYC).", "r²SCAN+rVV10 energy and dipole of the stack's upper sheet in VASP, on 4×4 k-points (12 atoms): 215 s on 16 vCPUs (Intel Xeon)."]}